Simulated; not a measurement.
{"formula": "PrAs", "space_group": "Fm-3m", "property": "relaxed structure and ground state", "method": {"name": "optB86b-vdW", "program": "VASP 6.6.1", "in_general": "The crystal is relaxed with density functional theory in VASP, a plane-wave PAW code, using optB86b-vdW, a nonlocal van der Waals functional, with spin. DFT starts from a learned potential's guess (PET-MAD or PET-OMat) where that lies near the starting structure, and from the starting structure too where the guess goes far. A few collinear magnetic orders are tried wherever a moment survives, and the relaxation keeps the starting symmetry unless such an order lowers it. All this is at 0 K, for perfectly ordered crystals, without zero-point energy, spin–orbit coupling or a Hubbard U. VASP gives the energies, forces and stresses, and our own optimiser moves the atoms and the cell, with the stress corrected for the finite cutoff.", "caveats": ["Holding 4f in the core can leave false steps in formation energy against La and Lu, which keep it in the valence. We haven't measured them in optB86b-vdW. A frozen 4f shell overstates the lanthanides' contraction. In our r²SCAN tests against measured cells, insulators' volumes were typically 2% too large with Pr or Nd and 1 to 2% too small with Dy to Tm, against 0.5% too large with Y, La or Lu.", "Our PAW files hold the 4f electrons of Pr in the core, as those of a trivalent ion, so its 4f moments and levels are left out unless a method treats that shell by name."]}, "notes": ["Pr is calculated as trivalent, with its 4f electrons held in the core, so their moment and levels are left out.", "Holding 4f in the core can leave false steps in formation energy against La and Lu, which keep it in the valence. We haven't measured them in optB86b-vdW. A frozen 4f shell overstates the lanthanides' contraction. In our r²SCAN tests against measured cells, insulators' volumes were typically 2% too large with Pr or Nd and 1 to 2% too small with Dy to Tm, against 0.5% too large with Y, La or Lu."], "structure": {"cell": {"a": 6.044}, "sites": [["Pr", "4a", 0, 0, 0], ["As", "4b", 0.5, 0.5, 0.5]], "relaxed_in": "optB86b-vdW", "starting_structure": "a measured one from the Crystallography Open Database", "before_relaxation": {"space_group": "Fm-3m", "cell": {"a": 5.997}, "sites": [["Pr", "4a", 0, 0, 0], ["As", "4b", 0.5, 0.5, 0.5]]}}, "values": {"volume_Å3_per_atom": 27.59, "density_g_per_cm3": 6.49, "formation_energy_eV_per_atom": -1.549, "band_gap_eV": 0.0, "magnetic_order_without_4f_moments": "none"}, "measured": ["Measured at an unlisted temperature: a = 5.997 Å (Wyckoff, Crystal Structures, volume 1, 1963; COD 9008698). The relaxed volume is 2.4% larger."], "notes_on_the_results": {"notes": ["Relaxed PrAs: space group Fm-3m, 2 atoms in the primitive cell, 27.59 Å³ per atom, 6.49 g/cm³", "Neighbours: Pr has 6 As at 3.02 Å [PrAs₆ octahedron]. As has 6 Pr at 3.02 Å.", "Formation energy: −1.549 eV per atom, from double hcp Pr (space group P6_3/mmc) and grey As (space group R-3m).", "Magnetism: no moments. No lower state came from starting with parallel spins. Pr's 4f moment is left out, since its 4f electrons are held in the core.", "Band gap (optB86b-vdW): none, so it is a metal. Its electrons could fill whole bands, but these overlap the next by at least 0.74 eV. The density of states at the Fermi level, averaged over about 0.1 eV, is 0.12 per eV per atom."]}, "run_times": {"this_calculation": ["VASP, optB86b-vdW single point, 3 runs (2 atoms, light settings): from 17 s (5×5×5 k-mesh, spin-polarised) to 25 s (9×9×9 k-mesh) on 16 vCPUs (AMD EPYC), summing to 60 s.", "The learned potential PET-OMat, finite-difference Hessian to precondition DFT's relaxation, 2 runs (2 atoms): 12 to 13 s each on 4 vCPUs (AMD EPYC).", "VASP, optB86b-vdW relaxation, 2 runs (2 atoms, 3 steps): 44 s (1,024 k-points) and 73 s (2,000 k-points) on 16 vCPUs.", "VASP, optB86b-vdW single point with band energies (2 atoms, 9×9×9 k-mesh, bands at 72 k-points): 25 s on 16 vCPUs (AMD EPYC).", "Together these used 56 vCPU-minutes."]}}